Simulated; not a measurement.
{"formula": "Sr4HfO6", "space_group": "R-3c", "property": "dielectric response", "method": {"name": "r²SCAN perturbation theory, at 0 K", "program": "dft", "known_error": "In our tests against measurements, in r²SCAN, electronic permittivities under 5, in transition metals' compounds, were typically 10% off (4 crystals), and static ones under 20 were 4% off (85, mostly measured at room temperature)."}, "notes": ["The indices and the reflectance, at normal incidence, hold well below the gap and above the vibrations, and the polarisability is by Clausius and Mossotti's relation. A single permittivity is a mean over directions, and the single index and the reflectance follow from the mean electronic permittivity. The principal indices are listed lowest first, and the birefringence is their spread.", "Tensors have x along a and y in the plane of a and b, and a Born tensor is that of the atom at its site's listed position, with a row for each direction of the field. An element's sites are numbered in the structure's order.", "The listed frequencies are harmonic, at Γ and transverse, with each degenerate set given once. Stability away from Γ wasn't calculated.", "The values leave out spin–orbit coupling.", "The remaining notes are on the crystal's structure and ground state.", "The gap in r²SCAN is typically 20 to 30% too narrow, by our tests."], "values": {"static_permittivity": 18.6, "electronic_permittivity": 3.69, "ionic_permittivity": 15.0, "refractive_index": 1.92, "principal_refractive_indices": [1.902, 1.902, 1.955], "birefringence": 0.052, "reflectance_below_the_gap": 0.099, "electronic_polarisability_Å3_per_formula_unit": 19.4, "static_permittivity_tensor": [[19.4, 0, 0], [0, 19.4, 0], [0, 0, 17.2]], "electronic_permittivity_tensor": [[3.62, 0, 0], [0, 3.62, 0], [0, 0, 3.82]], "born_charges_e": [{"site": "Sr1", "mean": 2.4, "tensor": [[1.91, 0, 0], [0, 1.91, 0], [0, 0, 3.4]]}, {"site": "Sr2", "mean": 2.46, "tensor": [[2.39, 0, 0], [0, 2.66, 0.3], [0, 0.24, 2.32]]}, {"site": "Hf", "mean": 4.86, "tensor": [[4.7, 0, 0], [0, 4.7, 0], [0, 0, 5.18]]}, {"site": "O", "mean": -2.44, "tensor": [[-2.05, 0.35, -0.26], [0.3, -2.67, 0.53], [-0.21, 0.47, -2.59]]}], "infrared_active_frequencies_cm-1": [80, 94, 101, 126, 126, 156, 174, 181, 247, 258, 278, 279, 318, 352, 407, 411, 466], "permittivity_that_each_adds": [0.3, 0.2, 0.56, 0.31, 0.09, 4.67, 0.91, 0.2, 2.01, 2.45, 1.1, 0.05, 1.61, 0.03, 0.01, 0.19, 0.25], "other_optical_frequencies_cm-1": [70, 108, 108, 114, 125, 143, 157, 170, 176, 176, 208, 232, 247, 249, 253, 356, 366, 386, 390, 441, 475, 481, 512, 620, 627], "highest_polar_longitudinal_frequency_cm-1": 562}, "structure": {"cell": {"a": 9.924, "c": 12.12}, "sites": [["Sr", "6a", 0, 0, 0.25], ["Sr", "18e", 0.3572, 0, 0.25], ["Hf", "6b", 0, 0, 0], ["O", "36f", 0.0271, 0.1838, 0.3984]], "relaxed_in": "r²SCAN", "starting_structure": "a calculated one from the Alexandria database"}, "ground_state": {"method": "r²SCAN", "program": "dft", "energy_above_hull_meV_per_atom": 66, "magnetic_order": "none"}, "notes_on_the_results": {"notes": ["Of the 15.0 that the ions add to the mean permittivity, 4.67 comes from the vibration at 156 cm⁻¹ (kinetic energy 69% Sr and 22% O), 2.45 from that at 258 cm⁻¹ (53% Sr and 45% O) and 2.01 from that at 247 cm⁻¹ (62% O and 28% Hf). The lowest vibration that adds 0.1 or more is at 80 cm⁻¹ (57% Sr and 40% Hf), and adds 0.30. The polar vibrations' mean frequency, weighted by what each adds and taken over inverse squares, is 176 cm⁻¹.", "The lowest optical vibration's kinetic energy is 85% Sr and 15% O, and the highest one's 100% O.", "The structure's symmetry forbids piezoelectricity."]}, "run_times": {"this_property": ["r²SCAN DFPT Γ-point phonons, permittivity and Born charges with their ground state (22 atoms, 32 k-points, further k-points of its own for the field's response): 33 s on 16 vCPUs (AMD EPYC)."]}}